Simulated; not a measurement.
{"formula": "Y6CoPd2", "space_group": "P2_1/c", "property": "relaxed structure and formation energy", "method": {"name": "r²SCAN", "program": "dft", "known_error": "On alloys and other crystals with few anions or none in our tests, it missed measured formation enthalpies by 0.05 eV per atom and volumes by 1.5% on average. Its competing phases and elements may have used any of our builds. Put on one zero, their energies agreed within 0.13 meV per atom in nine of ten, but about one magnetic run in fifty ended in another state."}, "notes": ["A learned potential took the relaxation's first steps, and DFT finished it. No distortion of lower symmetry was looked for, except any that an order of spins or orbitals brings, so the crystal may be unstable against one.", "The hull is built from a list of measured and predicted phases of these elements, in the same method. Most of those were relaxed by a learned potential and then loosely by DFT, which in a few left the potential's cell as it was.", "In our tests the cohesive energies of 22 transition metals missed by 0.4 eV per atom on average, and a compound carries its elements' errors in proportion.", "The states at the Fermi level are averaged over about 0.1 eV.", "A label such as Y1 counts that element's sites, in the structure's order.", "The formation energy is relative to hcp Y (ferromagnetic in r²SCAN, unlike the real metal; the moments lower that metal by about 40 meV per Y atom), ferromagnetic fcc Co (lower in r²SCAN than its usual form) and fcc Pd (ferromagnetic in r²SCAN, unlike the real metal; the moments lower that metal by about 10 meV per Pd atom).", "Our list of phases has no other structure of this formula, so none was compared.", "r²SCAN puts the magnetic metals Cr, Fe and Co too low in energy beside many of their compounds, so one that has been made can seem unstable, most of all where that element is among its competing phases. In our tests, the formation energies of CoSb, Co₂P, Zr₂Co, HfCo₂, FeGe, FeSi and Cr₃Si lay about 0.1 to 0.2 eV per atom above measured ones, but those of Pt's alloys with Cr or Fe (CrPt₃, FePt, FePt₃ and Fe₃Pt) lay about as far below."], "values": {"formation_energy_eV_per_atom": -0.401, "energy_above_hull_meV_per_atom": 48, "cohesive_energy_eV_per_atom": 4.58, "band_gap_eV": 0.0, "states_at_fermi_level_per_eV_per_atom": 0.88, "unenhanced_sommerfeld_coefficient_mJ_per_K2_per_mol_of_atoms": 2.08, "density_g_per_cm3": 5.67, "volume_Å3_per_atom": 26.19, "magnetic_order": "none", "dimensions_of_bonding": 3, "is_polar": false, "nearest_neighbours_Å": {"Y–Co": 2.61, "Y–Pd": 2.85}, "neighbours": {"Y1": "1 Co at 2.65 Å, 3 Pd (1 at 2.92, 1 at 2.97 and 1 at 3.45 Å) and 10 Y at 3.64 to 3.83 Å", "Y2": "1 Co at 2.61 Å, 3 Pd (1 at 2.89, 1 at 2.99 and 1 at 3.52 Å) and 10 Y at 3.63 to 3.83 Å", "Y3": "1 Co at 2.65 Å, 2 Pd at 2.85 and 2.91 Å and 8 Y at 3.69 to 3.78 Å", "Co": "6 Y (2 at 2.61 and 4 at 2.65 Å) [octahedron]", "Pd": "8 Y (6 at 2.85 to 2.99 and 2 at 3.45 to 3.52 Å)"}, "shortest_distances_of_other_pairs_Å": {"Co–Pd": 3.74}, "lowest_mixture_of_other_formulas": [{"formula": "Y3Pd", "space_group": "Pnma", "share_of_atoms": 0.667, "formation_energy_eV_per_atom": -0.481, "structure_is_from": "the Materials Project"}, {"formula": "YCo", "space_group": "R-3m", "share_of_atoms": 0.222, "formation_energy_eV_per_atom": -0.116, "structure_is_from": "the Materials Project"}, {"formula": "YPd", "space_group": "Cmcm", "share_of_atoms": 0.111, "formation_energy_eV_per_atom": -0.921, "structure_is_from": "the Materials Project"}], "energy_above_that_mixture_meV_per_atom": 48}, "structure": {"cell": {"a": 6.552, "b": 7.268, "c": 11.815, "beta": 123.08}, "sites": [["Y", "4e", 0.1088, 0.1829, 0.4354], ["Y", "4e", 0.2666, 0.6764, 0.4336], ["Y", "4e", 0.3911, 0.0362, 0.2485], ["Co", "2a", 0, 0, 0], ["Pd", "4e", 0.1932, 0.1132, 0.7471]], "relaxed_in": "r²SCAN", "before_relaxation": {"source": "a calculated one from the Alexandria database", "space_group": "P2_1/c", "cell": {"a": 6.551, "b": 7.332, "c": 11.763, "beta": 123.19}, "sites": [["Y", "4e", 0.1088, 0.1823, 0.437], ["Y", "4e", 0.271, 0.6781, 0.435], ["Y", "4e", 0.3919, 0.0337, 0.2502], ["Co", "2a", 0, 0, 0], ["Pd", "4e", 0.1916, 0.1147, 0.7476]]}}, "notes_on_the_results": {"notes": ["No lower state came from starting with parallel or opposed spins."]}, "run_times": {"relaxation_and_ground_state": ["The learned potential PET-OMat, first guess at the structure, which DFT may not use (18 atoms): 8 s on 4 vCPUs (AMD EPYC).", "r²SCAN single point (18 atoms, 24 k-points, spin-polarised): 1.8 min on 4 vCPUs (Intel Xeon).", "r²SCAN single point, 22 runs (18 atoms): from 12 s (72 k-points, light settings) to 86 s (72 k-points, spin-polarised, light settings) on 16 vCPUs, summing to 17 min.", "r²SCAN relaxation (18 atoms, 90 k-points, 5 steps): 35 s on 16 vCPUs (Intel Xeon).", "r²SCAN single point with band energies (18 atoms, 96 k-points, bands at 158 k-points): 29 s on 16 vCPUs (Intel Xeon).", "Together these used 5.0 vCPU-hours."]}}